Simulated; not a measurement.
{"material": "Ge/Si₀.₁₅₆₂₅Ge₀.₇₈₁₂₅Sn₀.₀₆₂₅ on Ge(110)", "family": "junctions of silicon, germanium and tin", "design": {"substrate": "Ge", "face": "110", "first": "Ge", "second": "Si0.15625Ge0.78125Sn0.0625"}, "method": "VASP, version 6.6.1. Each layer is strained to the substrate's lattice and relaxed in r²SCAN+rVV10, an alloy as one quasirandom cell of 32 atoms. Its band edges are HSE06's, plus the shift that spin–orbit coupling gives the valence edge at Γ in r²SCAN. An alloy's conduction edge is the centre of its lowest valley, by our own unfolding of the cell's states. A cubic alloy's valence edge comes from the centre of its cell's three top levels, which our own code splits again by the standard three-band formula, with the parent crystals' calculated splitting under that strain and the cell's own strength of spin–orbit coupling. A superlattice of the two, of 24 to 128 atoms and relaxed in r²SCAN, lines them up by the electrostatic potential at its inner atoms. Our own optimiser moves the atoms, and a step whose electrons don't converge is discarded and repeated with another algorithm.", "check_against_measurements": {"summary": "Against 19 measured junctions on (001), the barrier for holes missed by 0.10 eV on average, which passed narrowly. Most were measured by only one laboratory each, 17 have pure silicon as one side, and only three differ in tin, by up to 10%. The four barriers for electrons all join silicon to alloys with at most 35% germanium, so those in germanium-rich or tin alloys are unchecked, as are junctions of germanium with its tin alloys, the (110) face and the gaps.", "properties": {"barrier for holes": {"bar": "met", "least_change_taken_as_resolved": "0.2 eV"}, "barrier for electrons": {"bar": "missed, with only four measured junctions against the six needed, though those were 0.05 eV off on average", "least_change_taken_as_resolved": "0.2 eV"}}}, "no_result": "The superlattice's relaxation did not settle.", "run_times": ["r²SCAN+rVV10 relaxation of a strained layer in VASP, 2 runs (4 to 32 atoms): 65 to 1,902 s each on 16 vCPUs (Intel Xeon).", "r²SCAN and HSE06 levels of a strained layer in VASP, 2 runs (4 to 32 atoms): 246 to 3,032 s each on 16 vCPUs (Intel Xeon).", "r²SCAN levels of a strained layer, without and with spin–orbit coupling, in VASP, 2 runs (4 to 32 atoms): 62 to 1,298 s each on 16 vCPUs (AMD EPYC, Intel Xeon).", "r²SCAN relaxation of the superlattice in VASP (128 atoms): 5,393 s on 60 vCPUs (Intel Xeon)."]}